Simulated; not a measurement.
{"formula": "Cs2NaLaCl6", "space_group": "Fm-3m", "property": "lattice thermal conductivity", "of": {"temperature_K": 300}, "method": {"name": "harmonic phonons by finite displacements in r²SCAN+rVV10", "program": "Our DFT code for the forces and phonopy 4.13 for the interpolation, with our own scripts for the force constants and sums", "known_error": "In our tests of r²SCAN, 11 of 136 crystals with a measured structure had an imaginary mode, and in 7 crystals whose lowest mode was at 20i to 73i cm⁻¹, VASP's lay within 9 cm⁻¹ of it."}, "notes": ["The remaining notes are on the crystal's structure and ground state.", "The gap of a halide in r²SCAN+rVV10 is typically 25 to 35% too narrow, by our tests."], "caution": "Some of these results are doubtful; see the notes after them.", "structure": {"cell": {"a": 10.897}, "sites": [["Cs", "8c", 0.25, 0.25, 0.25], ["Na", "4a", 0, 0, 0], ["La", "4b", 0.5, 0.5, 0.5], ["Cl", "24e", 0.2471, 0, 0]], "relaxed_in": "r²SCAN+rVV10", "starting_structure": "a calculated one from the Materials Project"}, "values": {"conductivity_W_per_m_K": null}, "ground_state": {"method": "r²SCAN+rVV10", "program": "our DFT code", "energy_above_hull_meV_per_atom": 17, "magnetic_order": "none"}, "notes_on_the_results": {"notes": ["No conductivity was calculated, since the Boltzmann equation needs every phonon to be real.", "There are imaginary modes at 3 of the 6 wavevectors that were calculated. The lowest calculated mode is 31i cm⁻¹ at Γ. It has 100% of its kinetic energy on Cl. Cl moves furthest. So the crystal would distort at 0 K, unless zero-point motion prevents it. Heat can make such a structure stable, which harmonic phonons can't show."]}, "run_times": {"this_property": ["Our DFT code, r²SCAN+rVV10 single point (10 atoms, 4×4×4 k-mesh): 8 s on 4 vCPUs (AMD EPYC).", "Our DFT code, r²SCAN+rVV10 single point, 24 runs: from 8 s (10 atoms, 4×4×4 k-mesh) to 31 s (40 atoms, 16 k-points) on 16 vCPUs (AMD EPYC), summing to 7.8 min.", "Our DFT code, r²SCAN DFPT permittivity and Born charges with their ground state (10 atoms, 3×3×3 k-mesh, further k-points of its own for the field's response): 22 s on 4 vCPUs (AMD EPYC).", "phonopy, phonon spectrum and thermal properties from given force constants (10 atoms): 2 s on 4 vCPUs (Intel Xeon).", "phonopy, phonon density of states from given force constants (10 atoms): 2 s on 4 vCPUs (Intel Xeon).", "Together these used 2.1 vCPU-hours."]}}